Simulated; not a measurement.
{"material": "amorphous HfMgO₃ on monolayer MoTe₂", "family": "amorphous insulators on monolayer channels", "design": {"channel": "MoTe2", "host": "Hf", "guest": "Mg", "share": 0.5, "nitrogen": 0}, "what": "band alignment of amorphous HfMgO₃ and monolayer MoTe₂, as the mean of 15 stacks", "method": "A stack is periodic, with one perfect trigonal prismatic sheet of 12 formula units between the two faces of a film of the insulator. The film was melted and quenched alone by the learned potential PET-MAD, with every mass set to 25 u, and four hydrogens on each face, which extra anions balance (two H₂O in an oxide). Restraints kept it within 21 Å, the anions apart, and each hydrogen on an anion near its face. That potential, with D3's dispersion, laid the sheet on the film and set the stack's height. Then r²SCAN+rVV10 relaxed its atoms for up to about eight steps at Γ, and r²SCAN at one other k-point lined up the sheet and the film's middle by the potentials at their atoms. The insulator's edges are medians over 6 cells of the glass alone, which PET-MAD quenched and r²SCAN relaxed. They are from PBE0 with 1/ε∞ of exact exchange, in one snapshot of PET-MAD's zero-point and 300 K vibrations. The sheet is cut from the 2H crystal, as r²SCAN+rVV10 relaxes that. Its edges are the free sheet's in HSE06, each moved as spin–orbit coupling moves r²SCAN's. The code is our DFT code, but for the crystal, the spin–orbit shifts and the glass's ε∞, which are VASP's. The optical permittivity is from r²SCAN in VASP.", "check_against_measurements": {"summary": "This method failed its check, against 20 barriers for holes by photoemission on MoS₂ and WS₂ of one or more layers. A change of insulator was 1.31 eV off (root mean square), where 0.5 was allowed and predicting no change gives 1.28. The values were 1.0 eV off, and the worst, one each of TiO₂ and ZnO, 2.5 eV. Three changes of channel on silica were 0.95 eV off, against 0.57. Six conduction edges by internal photoemission were from 0.4 eV too low to 1.4 eV too high. These figures are from before hydrogen was tethered to the anions in the melt. The channel's gap, which the barrier for electrons subtracts, is unchecked, as are the density, the permittivity and the bonds.", "properties": {}}, "caveats": ["The barriers rest on the dipoles of the film's faces, which the potential and the assumed amount of hydrogen set, and the standard errors leave that out. The potential feels no long-range field, and nothing keeps a film unpolarised. So a stack's barriers are for the film's middle, between faces whose own can differ by 2 eV. An insulator that is grown on a sheet may meet it quite differently, and its screening of the sheet's gap isn't included.", "A stack has a gap if r²SCAN gives it over 0.3 eV at its one k-point. The others are averaged in, and the mean is unsound if they are the majority.", "By our own rule, a cell is partly crystallised if its cations' strongest Bragg peak is over half a perfect crystal's. Glassy ones have 0.15 to 0.4 of it, and some lie between.", "The hybrid's gaps of these glasses can miss those of real films by about 2 eV either way. Silica's is 9.9 eV against a measured 8.9 (Afanas'ev and Stesmans, 2000).", "The quick quench leaves defects in some films, such as molecules of water, or silicon with under four anions."], "percent_of_stacks_with_a_gap": 100.0, "channel_gap_ev": 1.373, "values": {"electron_barrier_ev": 2.432, "hole_barrier_ev": 2.361, "insulator_gap_ev": 6.166, "density_g_cm3": 6.857, "optical_permittivity": 3.622}, "standard_errors_of_sampling": {"electron_barrier_ev": 0.07, "hole_barrier_ev": 0.066, "insulator_gap_ev": 0.046, "density_g_cm3": 0.047, "optical_permittivity": 0.016}, "standard_deviation_between_stacks_ev": 0.208, "with_the_glass_edges_from": {"r2scan": {"electron_barrier_ev": 1.886, "hole_barrier_ev": 1.252}, "hse06": {"electron_barrier_ev": 2.148, "hole_barrier_ev": 2.0}, "dielectric_dependent_pbe0_at_rest": {"electron_barrier_ev": 2.585, "hole_barrier_ev": 2.563}}, "partly_crystallised_but_counted_with_the_rest": {"stacks": "0 of 15", "cells_of_the_glass": "0 of 6"}, "estimate_for_four_sheets": {"how": "No such stack was calculated. Four free sheets' edges are placed by the potentials at their outermost sheet's atoms, in the monolayer's line-up. They are from a 6×6 k-mesh, which can widen the gap by about 0.1 eV.", "electron_barrier_ev": 2.452, "hole_barrier_ev": 2.354, "channel_gap_ev": 1.36}, "definitions": "The barrier for holes is the channel's valence edge less the insulator's, and that for electrons is the insulator's conduction edge less the channel's. By our own rule, the glass's valence edge passes over one filled level for every 20 anions, which in oxides usually puts it 0.2 to 0.7 eV under the highest, and with nitrogen can put it further. Its conduction edge passes over up to as many empty levels that are spread over fewer than ten atoms.", "run_times": ["r²SCAN and HSE06 on the channel in our DFT code, 2 runs (3 to 12 atoms): 17 to 235 s each on 16 vCPUs (AMD EPYC, Intel Xeon).", "melt, quench and vibrations of the glass with PET-MAD, 6 runs (110 atoms): 1,648 to 2,528 s each on 4 vCPUs (AMD EPYC).", "r²SCAN relaxation of the glass in our DFT code, 6 runs (110 atoms): 123 to 495 s each on 16 vCPUs (AMD EPYC, Intel Xeon).", "levels of the glass in our DFT code, once with HSE06 and twice with dielectric-dependent PBE0, 6 runs (110 atoms): 381 to 506 s each on 16 vCPUs (AMD EPYC).", "melt and quench of the film with PET-MAD, 16 runs (162 atoms): 2,779 to 4,248 s each on 4 vCPUs (AMD EPYC).", "relaxation of the sheet on the film with PET-MAD and D3, 16 runs (198 atoms): 366 to 785 s each on 4 vCPUs (AMD EPYC, Intel Xeon).", "r²SCAN+rVV10 relaxation of the stack in our DFT code, 15 runs (198 atoms): 132 to 308 s each on 16 vCPUs (AMD EPYC, Intel Xeon).", "r²SCAN+rVV10 relaxation of the stack in our DFT code, with no result as it stopped with an error, 2 runs: 454 to 759 s each on 16 vCPUs (AMD EPYC, Intel Xeon)."]}